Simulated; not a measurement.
{"material": "amorphous ScTaO₄ on Si", "family": "amorphous insulators on silicon, germanium and other cubic channels", "design": {"channel": "Si", "host": "Sc", "guest": "Ta", "share": 0.5, "nitrogen": 0}, "what": "one cell of amorphous ScTaO₄", "formula": "Sc17Ta17O68", "method": "Quenched from the melt with the learned potential PET-MAD, which also gave the vibrations, and relaxed with its cell in r²SCAN (our DFT code). The gap with vibrations is from one snapshot, so its difference from the gap at rest is noisy. A gap is at Γ. It passes over one filled level for every 20 anions, and up to as many empty ones that are spread over fewer than ten atoms. The optical permittivity is from r²SCAN in VASP.", "check_against_measurements": {"summary": "This method failed its check, against internal photoemission from one group on 12 channels and photoemission from seven groups on silicon. Between channels, a change in the insulator's conduction edge over the channel's valence edge was 0.68 eV off (root mean square), where 0.5 was allowed and predicting no change gives 0.70. A change of insulator was 0.69 eV off for electrons, against 0.64, and 0.87 for holes, against 0.92. Without silica, both were about twice as far off as predicting no change. Against internal photoemission, the conduction edges of insulators other than silica lay 0.5 eV too low on silicon, on average, and 0.5 eV too high on germanium. Barriers for holes were 0.7 eV too high on average, and Al₂O₃'s and HfO₂'s on silicon 0.9 to 2.3 eV too high. Nine of the alloy channels weren't compared, SiGe among them. The channel's gap, which the barrier for electrons subtracts, is unchecked, as are the density, the permittivity and the bonds.", "properties": {}}, "caveats": ["By our own rule, a cell is partly crystallised if its cations' strongest Bragg peak is over half a perfect crystal's. Glassy ones have 0.15 to 0.4 of it, and some lie between.", "The hybrid's gaps of these glasses can miss those of real films by about 2 eV either way. Silica's is 9.9 eV against a measured 8.9 (Afanas'ev and Stesmans, 2000)."], "quench_ps": 13.8, "partly_crystallised": false, "density_g_cm3": 5.57, "optical_permittivity_zz": 3.918, "gap_ev": {"r2scan": 3.809, "hse06": 4.885, "dielectric_dependent_pbe0": 5.704, "dielectric_dependent_pbe0_with_vibrations": 5.542}, "cations": {"Sc": {"anions_around": 5.647, "median_bond_angstrom": 2.088}, "Ta": {"anions_around": 5.588, "median_bond_angstrom": 1.976}}, "largest_force_left_ev_angstrom": 0.058, "structure_from_learned_potential": {"lattice_angstrom": [[11.371, 0.0, 0.0], [0.0, 11.371, 0.0], [0.0, 0.0, 11.371]], "sites_fractional": [["Sc", 0.9056, 0.7396, 0.8438], ["Sc", 0.0357, 0.4102, 0.14], ["O", 0.9402, 0.3283, 0.2484], ["O", 0.452, 0.759, 0.4755], ["Ta", 0.7482, 0.5128, 0.9925], ["O", 0.0654, 0.0125, 0.585], ["O", 0.3963, 0.8723, 0.2785], ["Ta", 0.8628, 0.2143, 0.6188], ["O", 0.2521, 0.7949, 0.097], ["O", 0.3758, 0.1343, 0.3839], ["Sc", 0.868, 0.2625, 0.9452], ["O", 0.1655, 0.2249, 0.3814], ["O", 0.7617, 0.6752, 0.917], ["Ta", 0.1169, 0.9524, 0.7364], ["Ta", 0.161, 0.3639, 0.5201], ["Sc", 0.0308, 0.431, 0.8046], ["O", 0.7611, 0.8323, 0.7428], ["O", 0.076, 0.7876, 0.2802], ["O", 0.556, 0.0619, 0.2338], ["O", 0.0352, 0.6276, 0.7883], ["Sc", 0.7955, 0.9865, 0.8394], ["O", 0.8592, 0.8403, 0.2032], ["O", 0.8962, 0.6467, 0.3303], ["O", 0.0017, 0.286, 0.5305], ["O", 0.7521, 0.1366, 0.9195], ["O", 0.2752, 0.0314, 0.6994], ["O", 0.0906, 0.9731, 0.1013], ["O", 0.13, 0.4714, 0.638], ["Sc", 0.6191, 0.7729, 0.8438], ["O", 0.394, 0.4121, 0.9915], ["Ta", 0.9417, 0.6977, 0.1787], ["Ta", 0.4476, 0.2732, 0.9242], ["O", 0.4161, 0.6314, 0.1635], ["Ta", 0.4731, 0.9998, 0.361], ["Ta", 0.9218, 0.0117, 0.1312], ["O", 0.8467, 0.576, 0.1126], ["O", 0.388, 0.9616, 0.5161], ["O", 0.9343, 0.2719, 0.7629], ["O", 0.1703, 0.3292, 0.8191], ["Ta", 0.2472, 0.1918, 0.7754], ["Ta", 0.2793, 0.2292, 0.2589], ["O", 0.7761, 0.0895, 0.1816], ["O", 0.2116, 0.2244, 0.6096], ["O", 0.409, 0.233, 0.7626], ["Ta", 0.4803, 0.3923, 0.4194], ["O", 0.0794, 0.686, 0.5036], ["O", 0.9775, 0.0397, 0.3014], ["O", 0.5345, 0.1861, 0.0242], ["O", 0.5098, 0.5538, 0.3827], ["O", 0.9734, 0.1584, 0.0525], ["Sc", 0.9761, 0.2119, 0.3597], ["O", 0.9694, 0.8994, 0.7888], ["Sc", 0.2126, 0.9157, 0.222], ["Ta", 0.4244, 0.5799, 0.0096], ["O", 0.987, 0.4088, 0.9708], ["O", 0.126, 0.4643, 0.3885], ["Ta", 0.1267, 0.6321, 0.3555], ["O", 0.7598, 0.3578, 0.041], ["O", 0.3951, 0.3476, 0.2718], ["Sc", 0.152, 0.1273, 0.0335], ["O", 0.7904, 0.4583, 0.8269], ["O", 0.6198, 0.5986, 0.7287], ["O", 0.7462, 0.3274, 0.6268], ["O", 0.0061, 0.7324, 0.0105], ["O", 0.6183, 0.0023, 0.447], ["O", 0.6079, 0.7557, 0.2802], ["O", 0.5709, 0.3642, 0.8365], ["Sc", 0.767, 0.7606, 0.3669], ["Ta", 0.3738, 0.824, 0.6155], ["Sc", 0.7225, 0.8982, 0.5826], ["O", 0.6392, 0.9287, 0.9264], ["O", 0.2002, 0.8306, 0.6377], ["O", 0.1871, 0.9624, 0.3887], ["O", 0.5944, 0.2802, 0.3899], ["O", 0.2561, 0.5944, 0.9552], ["O", 0.2824, 0.6606, 0.351], ["O", 0.8662, 0.9397, 0.9964], ["O", 0.1207, 0.0847, 0.8485], ["O", 0.2785, 0.0867, 0.1735], ["O", 0.5131, 0.8319, 0.6985], ["Sc", 0.0206, 0.9159, 0.4246], ["Sc", 0.2427, 0.0694, 0.5146], ["Sc", 0.5454, 0.632, 0.5688], ["Ta", 0.4566, 0.7079, 0.308], ["O", 0.1939, 0.8386, 0.855], ["O", 0.8493, 0.8823, 0.4659], ["O", 0.3442, 0.6583, 0.6397], ["O", 0.5914, 0.5344, 0.0274], ["O", 0.3043, 0.1797, 0.9462], ["O", 0.6813, 0.732, 0.5185], ["Sc", 0.6503, 0.0594, 0.0465], ["Sc", 0.6936, 0.1393, 0.3386], ["O", 0.8263, 0.1727, 0.4512], ["O", 0.8003, 0.0683, 0.6688], ["Sc", 0.1596, 0.6513, 0.6566], ["O", 0.1747, 0.2894, 0.1425], ["Ta", 0.6551, 0.4371, 0.7224], ["Ta", 0.1715, 0.7343, 0.9759], ["O", 0.0795, 0.582, 0.1888], ["O", 0.3317, 0.3798, 0.4954], ["O", 0.5541, 0.4459, 0.5751], ["O", 0.4701, 0.6988, 0.9135]]}, "structure_after_r2scan": {"lattice_angstrom": [[11.702, -0.448, 0.268], [-0.448, 11.27, 0.051], [0.268, 0.051, 11.162]], "sites_fractional": [["Sc", 0.8796, 0.7672, 0.9308], ["Sc", 0.0812, 0.4143, 0.1402], ["O", 0.9646, 0.3198, 0.2317], ["O", 0.4399, 0.7794, 0.4761], ["Ta", 0.721, 0.526, 0.9924], ["O", 0.0672, 0.9789, 0.5813], ["O", 0.3821, 0.8821, 0.2659], ["Ta", 0.8666, 0.2478, 0.6235], ["O", 0.2498, 0.8008, 0.0706], ["O", 0.3789, 0.1204, 0.3549], ["Sc", 0.8736, 0.2819, 0.977], ["O", 0.1794, 0.2125, 0.3779], ["O", 0.7152, 0.6997, 0.9347], ["Ta", 0.1104, 0.9011, 0.7253], ["Ta", 0.1878, 0.3478, 0.5207], ["Sc", 0.0786, 0.3988, 0.82], ["O", 0.7383, 0.8658, 0.7491], ["O", 0.0375, 0.7571, 0.3312], ["O", 0.5655, 0.0873, 0.2355], ["O", 0.1232, 0.5768, 0.8382], ["Sc", 0.7771, 0.0098, 0.8482], ["O", 0.8732, 0.8454, 0.2037], ["O", 0.8083, 0.6434, 0.3171], ["O", 0.019, 0.2864, 0.5396], ["O", 0.7541, 0.1553, 0.9389], ["O", 0.2836, 0.9904, 0.6909], ["O", 0.0859, 0.982, 0.106], ["O", 0.1796, 0.4434, 0.6531], ["Sc", 0.5987, 0.7896, 0.8467], ["O", 0.3752, 0.3981, 0.9549], ["Ta", 0.9242, 0.6857, 0.2071], ["Ta", 0.4446, 0.2651, 0.9001], ["O", 0.4306, 0.6454, 0.1619], ["Ta", 0.491, 0.9875, 0.3532], ["Ta", 0.9241, 0.0166, 0.1319], ["O", 0.8421, 0.6158, 0.0754], ["O", 0.3968, 0.9794, 0.5074], ["O", 0.9294, 0.298, 0.7749], ["O", 0.1649, 0.2578, 0.8466], ["Ta", 0.2554, 0.1458, 0.7632], ["Ta", 0.2974, 0.2245, 0.2505], ["O", 0.7816, 0.09, 0.1812], ["O", 0.212, 0.1967, 0.6052], ["O", 0.4063, 0.2182, 0.736], ["Ta", 0.4941, 0.4064, 0.4039], ["O", 0.0791, 0.6158, 0.535], ["O", 0.9715, 0.0525, 0.2987], ["O", 0.5301, 0.2015, 0.0112], ["O", 0.5029, 0.5786, 0.3771], ["O", 0.979, 0.155, 0.0381], ["Sc", 0.9892, 0.2203, 0.3607], ["O", 0.981, 0.8089, 0.7806], ["Sc", 0.2251, 0.9253, 0.1934], ["Ta", 0.4078, 0.5604, 0.0171], ["O", 0.0123, 0.4021, 0.985], ["O", 0.1564, 0.4467, 0.3847], ["Ta", 0.1224, 0.6169, 0.3775], ["O", 0.7635, 0.385, 0.0565], ["O", 0.4099, 0.3564, 0.258], ["Sc", 0.1564, 0.1368, 0.0193], ["O", 0.7675, 0.4927, 0.8316], ["O", 0.6093, 0.617, 0.724], ["O", 0.7662, 0.3689, 0.6204], ["O", 0.0246, 0.7305, 0.0312], ["O", 0.6281, 0.0208, 0.4453], ["O", 0.5787, 0.8312, 0.29], ["O", 0.5685, 0.3599, 0.8074], ["Sc", 0.7358, 0.7961, 0.3572], ["Ta", 0.37, 0.8454, 0.6233], ["Sc", 0.7144, 0.9216, 0.5843], ["O", 0.6271, 0.9466, 0.9421], ["O", 0.2005, 0.8054, 0.6042], ["O", 0.1742, 0.9577, 0.3631], ["O", 0.6067, 0.3046, 0.3753], ["O", 0.2381, 0.563, 0.0406], ["O", 0.2719, 0.677, 0.348], ["O", 0.8704, 0.9355, 0.9816], ["O", 0.1223, 0.0294, 0.8367], ["O", 0.2868, 0.092, 0.1477], ["O", 0.5038, 0.859, 0.7066], ["Sc", 0.0074, 0.9191, 0.4173], ["Sc", 0.245, 0.0554, 0.4863], ["Sc", 0.5266, 0.6471, 0.5702], ["Ta", 0.4366, 0.7242, 0.307], ["O", 0.2102, 0.7917, 0.8234], ["O", 0.8381, 0.8985, 0.4611], ["O", 0.3609, 0.6672, 0.6518], ["O", 0.5646, 0.5113, 0.0346], ["O", 0.3177, 0.1396, 0.9263], ["O", 0.6574, 0.7621, 0.5156], ["Sc", 0.637, 0.0808, 0.058], ["Sc", 0.7041, 0.162, 0.339], ["O", 0.832, 0.2021, 0.4519], ["O", 0.7993, 0.0983, 0.6758], ["Sc", 0.1901, 0.6341, 0.6785], ["O", 0.1956, 0.2852, 0.1354], ["Ta", 0.6554, 0.461, 0.7071], ["Ta", 0.1708, 0.7013, 0.9676], ["O", 0.0379, 0.5663, 0.2306], ["O", 0.3534, 0.3625, 0.4901], ["O", 0.5615, 0.4629, 0.5609], ["O", 0.4417, 0.6751, 0.9075]]}, "run_times": ["r²SCAN and HSE06 on the channel's crystal in our DFT code (8 atoms): 26 s on 16 vCPUs (Intel Xeon).", "melt, quench and vibrations of the glass with PET-MAD, 6 runs (102 atoms): 1,487 to 1,581 s each on 4 vCPUs (AMD EPYC).", "r²SCAN relaxation of the glass in our DFT code, 6 runs (102 atoms): 207 to 460 s each on 16 vCPUs (AMD EPYC).", "levels of the glass in our DFT code, once with HSE06 and twice with dielectric-dependent PBE0, 6 runs (102 atoms): 228 to 411 s each on 16 vCPUs (AMD EPYC).", "melt and quench of the insulator on the channel with PET-MAD, 10 runs (218 atoms): 449 to 1,263 s each on 16 vCPUs (AMD EPYC, Intel Xeon).", "r²SCAN relaxation of the stack in our DFT code, 10 runs (218 atoms): 136 to 573 s each on 16 vCPUs (AMD EPYC, Intel Xeon)."]}